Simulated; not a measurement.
{"formula": "Ba4N2HI", "space_group": "R-3m", "property": "band gap", "method": {"name": "HSE06, without phonons or spin–orbit coupling, but for the values that name the coupling", "program": "dft", "known_error": "In our tests on 150 semiconductors to which it gave 1 to 4 eV, HSE06 missed the measured gap by 0.3 eV on average, and was up to about 1 eV too narrow in ionic ones."}, "notes": ["HSE06's band edges were sought on its k-mesh, at points where the ground state's bands lie at or near their edges, and where its own levels pointed to a narrower gap. So a place that symmetry doesn't fix is usually taken from those bands, and is only rough.", "The change that spin–orbit coupling makes to the gap is from HSE06 made self-consistent with it.", "Coordinates of k are in the reciprocal axes of the conventional cell."], "values": {"band_gap_eV": 1.96, "gap_type": "indirect", "valence_top_at": "zone-boundary point k = (0.5, 0, 0.5)", "conduction_bottom_at": "zone-boundary point k = (0, 0.5, 1)", "least_direct_gap_eV": 2.01, "least_direct_gap_at": "near k = (0, 0.47, 0.5)", "band_gap_with_spin_orbit_eV": 1.94, "least_direct_gap_with_spin_orbit_eV": 2.0}, "structure": {"cell": {"a": 4.089, "c": 45.3}, "sites": [["Ba", "6c", 0, 0, 0.1063], ["Ba", "6c", 0, 0, 0.3748], ["N", "6c", 0, 0, 0.2593], ["H", "3a", 0, 0, 0], ["I", "3b", 0, 0, 0.5]], "relaxed_in": "r²SCAN+rVV10", "starting_structure": "a calculated one, made by putting other elements into a structure from the Materials Project or the Crystallography Open Database and relaxing it with the learned potential PET-OMat"}, "ground_state": {"method": "r²SCAN+rVV10", "program": "dft", "energy_above_hull_meV_per_atom": 16, "band_gap_eV": 1.29, "band_gap_with_spin_orbit_eV": 1.28, "magnetic_order": "none"}, "notes_on_the_results": {"notes": ["At their nearest, the two edges' k-points lie 0.21 Å⁻¹ apart."]}, "run_times": {"this_property": ["HSE06 single point with band energies, 2 runs (8 atoms): 9 s (16 k-points, bands at 2 k-points) and 37 s (100 k-points, bands at 3 k-points) on 16 vCPUs (Intel Xeon).", "HSE06+SOC single point with band energies (8 atoms, 16 k-points, bands at 2 k-points): 84 s on 16 vCPUs (Intel Xeon).", "Together these used 35 vCPU-minutes."]}}